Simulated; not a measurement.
{"subject": "A step of wet etching: the Zr–O bond of Zr(OH)₂F–OZr(OH)₃, attacked in water by HF with H₃O⁺, with 3 further water molecules", "context": "The cluster is a free molecule that stands for one site of ZrO₂, with no lattice to hold it. A metal starts with at most four neighbours here, fewer than it has in many solids, and so may react far more easily than its film. Its levels include its uptake of water, which is taken to be fast, so they aren't like for like with a nonmetal's. It can take up only the case's own few waters, which it shares with any second metal, so it may still have too few. The etchant is met in acidified HF. Clusters and etchants are crossed systematically, so this needn't be a workable etch, and one step's rate isn't a film's etch rate.", "cluster_smiles": "[OH][Zr]([OH])([OH])[O:2][Zr:1]([OH])([OH])[F]", "etchant_smiles": "[FH:3].[OH3+]", "numbered_atoms": "1 is the centre, 2 leaves it, and 3 or an atom like it attacks. Protons on N, O, S and halogens are free to move, so the names are of the starting forms.", "total_charge": 1, "method": {"search": "A learned potential (OrbMol-v2), with a correction for the solvent that we fitted to DFT, searched at random for the complexes, intermediates and saddles, with protons passing directly or by way of the other molecules. It kept only paths on which the named etchant breaks the named bond, though a water may bind the centre too, and which leave the cluster's other bonds whole. So an attack by another of the molecules, on another bond or on a capping group may be faster. It also left out structures with a further bridge to a metal, which can be much lower. Most of that search ran on a quicker network that we taught to copy the potential, which then refined the lowest. A second search tried more of the waters on each metal, and other ways of sharing them and their protons, at the minima and saddles of the likelier paths, and a third did so again at those that then seemed to decide the barrier. DFT converged those that seemed clearly lower, and ωB97M-V chose among them. B3LYP-D4 binds each of a metal's ligands about 10 kJ/mol more weakly than ωB97M-V. That, and its liking for H₃O⁺, were then allowed for in choosing those forms, the paths and the side wells. All structures are closed shells, so no path by way of radicals, or of the solid's own electrons and holes, was searched.", "structures_and_vibrations": "B3LYP-D4 in PySCF, in a C-PCM continuum of water with SMD's radii (but at least 2 Å for metals), then converged the lowest candidates, followed each saddle downhill to both its ends by relaxations in short steps, and gave the vibrations, by differences of its forces. Its basis is def2-SVP on H to F, and def2-TZVP on heavier atoms without the main groups' f functions, with diffuse functions on N, chalcogens and halogens. Every structure, vibration and energy here is from DFT or beyond. ", "energies": "Final energies are single points by PySCF, in the def2-TZVPD basis with density fitting, in SMD's continuum of water at 25 °C, with SMD18's radii for Br and I and at least 2 Å for each metal. Elements past Kr have def2's scalar-relativistic core potentials, and there is no other relativity, no spin–orbit coupling and no counterpoise correction. The second continuum is C-PCM, with 1.2 times the van der Waals radii (1.32 Å for H, and at least 2.4 Å for metals) and no surface tensions. The values in a vacuum are on the same structures. There most ions with two or more negative charges don't bind their last electrons, which only the basis holds in. CCSD(T) is a composite estimate of its basis limit in a vacuum, with ωB97M-V's solvation energy added: Hartree–Fock in quadruple zeta, MP2's correlation extrapolated from triple and quadruple zeta (both by PySCF), and Psi4's DLPNO-CCSD(T) less its local MP2 in triple zeta, with its normal cut-offs, but for a tight one on pairs and looser ones on triples. The bases are jun-cc-pV(n+d)Z for H, B to F and Al to Cl, cc-pwCVnZ for the d block, and aug-cc-pwCVnZ less its highest diffuse shell for the heavier p block, with core potentials from Cu on. The d block's outer cores and the heavier p block's d shells are correlated, and other cores are frozen. On 14 small reactions of ours, the local approximation was 0.014 eV (0.6% of their mean size) from canonical CCSD(T) on average, and at most 0.04 eV (3%), and bound every complex a little too weakly.", "charges_and_bond_orders": "Charges, Wiberg's bond orders (both in intrinsic atomic orbitals) and frontier levels are ωB97M-V's in SMD. Atoms are numbered by their lines in that point's own structure, and angles are in degrees.", "free_energies": "A free energy adds to each method's energy the zero-point and thermal terms of a rigid rotor and harmonic oscillator, with Grimme's free-rotor entropy for soft modes, at 1 mol/L. Each state is the lowest arrangement that was found for it, with no symmetry number or entropy of conformers, so values are for one bond. Changes of conformer and of hydrogen bonds, the moves of protons away from an intermediate's centre or within the reactants' and products' complexes, and a metal's uptake of water are all taken to be fast.", "barriers_and_rates": "The barrier is the largest rise in free energy along the path, from the separate reactants, their complex, or any intermediate that is reached before that rise's top. B3LYP-D4, with estimated thermal terms, judges which minima off the path are so reached. But where such a minimum seemed deep enough to raise the barrier, and its way in lay within about 30 kJ/mol of that top, ωB97M-V at 25 °C settles it for all methods. Every method's barrier is along the path that is lowest by ωB97M-V, which needn't be its own lowest. Rates are Eyring's, with no tunnelling or recrossing. The continuum is that of pure water at 25 °C at every temperature, which is a rough stand-in for a hot or concentrated bath, and its own entropy is counted in the energy. Bringing molecules together costs a gas's entropy here, so a barrier from the separate reactants probably grows too fast with temperature, by roughly 15 kJ/mol in 100 K, and these rates give no reliable activation energy."}, "known_errors": "These calculations missed their check against measurements, in every method. On 31 measured rates of molecules in water, ωB97M-V's barriers are 13 kJ/mol (17%) off on average, which is over a hundredfold in rate. It orders 49 of 53 clearly different pairs of molecules' rates rightly, but its differences are about as far off as the measured ones are large. Against 19 etch rates of Si, Ge and their compounds, each taken as one site's barrier, it's 27 kJ/mol (30%) off, and orders only 16 of 21 clear pairs rightly, so it doesn't predict selectivities. Its 22 activation energies are 30 kJ/mol (51%) too low on average. No molecule tested an oxidation, fluoride's attack on Si, or any bond of Si or Ge but Si–O, and nothing tested HfO₂, ZrO₂, a low-k film or any III–V compound but AlN. For metals, ωB97M-V's barriers are 15 kJ/mol (29%) too low on average for eight exchanges on dissolved Al and Ga. Against nine etch rates of metals' oxides they are 44 (54%) too low, and order only 8 of 14 clear pairs rightly. In our own tests, three new searches in place of the one, with an earlier and less thorough way of following them up, moved 102 barriers by 4 kJ/mol (6%) on average, 13 of them by over 10, and by at most 26. Converging and vibrating the structures again in a triple-zeta basis on every atom moved 21 smaller cases' barriers by 1.2 kJ/mol (1.4%) on average, and by at most 4. The forces leave out the grid's response. Adding it, on a finer grid, moved 34 structures' free energies by 0.3 kJ/mol on average (0.4% of a typical barrier), and by at most 3.", "separate_reactants": {"about": "The zero of every level is the cluster alone at 1 mol/L, and the etchant together with its waters at 1 mol/L, each in the continuum. That leaves out the coming together of HF and H₃O⁺ from a dilute bath, whose free energy is +21 kJ/mol by ωB97M-V at 1 mol/L, from three waters round each. Its metal has taken up no more water there, so the other levels include any that it then binds.", "cluster": {"centre": "Zr6", "centre's_charge": 1.89, "centre's_neighbours": [{"atoms": "Zr6–O5", "group": "O(Zr), which leaves", "length_ang": 1.962, "bond_order": 0.92, "charge": -0.83, "hydrogen_bonds_accepted": 0}, {"atoms": "Zr6–O7", "group": "OH", "length_ang": 1.972, "bond_order": 0.91, "charge": -0.87, "hydrogen_bonds_accepted": 0, "angle_from_the_leaving_atom": 101}, {"atoms": "Zr6–O8", "group": "OH", "length_ang": 1.987, "bond_order": 0.87, "charge": -0.87, "hydrogen_bonds_accepted": 0, "angle_from_the_leaving_atom": 110}, {"atoms": "Zr6–F9", "group": "F", "length_ang": 1.979, "bond_order": 0.69, "charge": -0.58, "hydrogen_bonds_accepted": 0, "angle_from_the_leaving_atom": 112}], "highest_filled_eV": -11.0, "lowest_empty_eV": 0.505, "imaginary_modes_counted_as_real_per_cm": ["44i"]}, "etchant_with_its_waters": {"molecules": "HF + H₃O⁺ + 3 H₂O", "highest_filled_eV": -12.274, "imaginary_modes_counted_as_real_per_cm": ["30i"]}}, "mechanism": "binding first: the metal takes a new group, beside its waters or in place of one, and the bond breaks afterwards", "lowest_path_found": [{"point": "the reactants' complex", "molecules": "Zr₂H₁₅O₁₀F²⁺ + F⁻", "free_energy_at_25_C_kJ_per_mol": {"ωB97M-V": -142.3, "PBE0-D3(BJ)": -107.6, "r²SCAN-D4": -125.2, "LC-ωPBE-D3(BJ)": -137.8, "ωB97M-V in C-PCM": -179.2}, "energy_without_thermal_terms_by_ωB97M-V_kJ_per_mol": -220.4, "centre": "Zr6", "centre's_charge": 1.79, "centre's_neighbours": [{"atoms": "Zr6–O5", "group": "OH(Zr), which leaves", "length_ang": 2.193, "bond_order": 0.42, "charge": -0.81, "hydrogen_bonds_accepted": 0}, {"atoms": "Zr6–O7", "group": "OH₂", "length_ang": 2.251, "bond_order": 0.37, "charge": -0.73, "hydrogen_bonds_accepted": 0, "angle_from_the_leaving_atom": 78}, {"atoms": "Zr6–O8", "group": "OH", "length_ang": 1.953, "bond_order": 1.0, "charge": -0.79, "hydrogen_bonds_accepted": 0, "angle_from_the_leaving_atom": 167}, {"atoms": "Zr6–F9", "group": "F", "length_ang": 1.987, "bond_order": 0.69, "charge": -0.58, "hydrogen_bonds_accepted": 0, "angle_from_the_leaving_atom": 87}, {"atoms": "Zr6–O11", "group": "OH", "length_ang": 2.042, "bond_order": 0.73, "charge": -0.82, "hydrogen_bonds_accepted": 1, "angle_from_the_leaving_atom": 87}, {"atoms": "Zr6–O13", "group": "OH₂", "length_ang": 2.279, "bond_order": 0.33, "charge": -0.73, "hydrogen_bonds_accepted": 0, "angle_from_the_leaving_atom": 86}]}, {"point": "saddle 1", "what": "Between the two ends of its descents, Zr6–F10 forms.", "unstable_mode_per_cm": "104i", "that_mode_mostly_changes": ["Zr6–F10", "Zr6–O13"], "free_energy_at_25_C_kJ_per_mol": {"ωB97M-V": -107.6, "PBE0-D3(BJ)": -63.7, "r²SCAN-D4": -90.5, "LC-ωPBE-D3(BJ)": -92.5, "ωB97M-V in C-PCM": -152.9}, "energy_without_thermal_terms_by_ωB97M-V_kJ_per_mol": -193.6, "centre": "Zr6", "centre's_charge": 1.81, "centre's_neighbours": [{"atoms": "Zr6–O5", "group": "O(Zr), which leaves", "length_ang": 1.951, "bond_order": 1.01, "charge": -0.8, "hydrogen_bonds_accepted": 0}, {"atoms": "Zr6–O8", "group": "OH", "length_ang": 2.036, "bond_order": 0.75, "charge": -0.83, "hydrogen_bonds_accepted": 1, "angle_from_the_leaving_atom": 98}, {"atoms": "Zr6–F9", "group": "F", "length_ang": 1.985, "bond_order": 0.68, "charge": -0.57, "hydrogen_bonds_accepted": 0, "angle_from_the_leaving_atom": 111}, {"atoms": "Zr6–F10", "group": "F", "length_ang": 2.678, "bond_order": 0.17, "charge": -0.69, "hydrogen_bonds_accepted": 2, "angle_from_the_leaving_atom": 80}, {"atoms": "Zr6–O12", "group": "OH₂", "length_ang": 2.333, "bond_order": 0.33, "charge": -0.69, "hydrogen_bonds_accepted": 0, "angle_from_the_leaving_atom": 89}, {"atoms": "Zr6–O13", "group": "OH₂", "length_ang": 2.437, "bond_order": 0.27, "charge": -0.73, "hydrogen_bonds_accepted": 0, "angle_from_the_leaving_atom": 87}, {"atoms": "Zr6–O14", "group": "OH₂", "length_ang": 2.375, "bond_order": 0.28, "charge": -0.71, "hydrogen_bonds_accepted": 0, "angle_from_the_leaving_atom": 156}]}, {"point": "intermediate 1", "what": "an intermediate with the bond whole, and a new group other than water on the metal", "molecules": "Zr₂H₁₃O₉F₂⁺ + H₂O", "free_energy_at_25_C_kJ_per_mol": {"ωB97M-V": -179.0, "PBE0-D3(BJ)": -141.2, "r²SCAN-D4": -161.9, "LC-ωPBE-D3(BJ)": -168.9, "ωB97M-V in C-PCM": -218.9}, "energy_without_thermal_terms_by_ωB97M-V_kJ_per_mol": -268.6, "centre": "Zr6", "centre's_charge": 1.8, "centre's_neighbours": [{"atoms": "Zr6–O5", "group": "O(Zr), which leaves", "length_ang": 1.969, "bond_order": 0.93, "charge": -0.79, "hydrogen_bonds_accepted": 0}, {"atoms": "Zr6–O4", "group": "OH", "length_ang": 2.085, "bond_order": 0.61, "charge": -0.83, "hydrogen_bonds_accepted": 2, "angle_from_the_leaving_atom": 93}, {"atoms": "Zr6–O7", "group": "OH₂", "length_ang": 2.33, "bond_order": 0.29, "charge": -0.7, "hydrogen_bonds_accepted": 0, "angle_from_the_leaving_atom": 166}, {"atoms": "Zr6–O8", "group": "OH₂", "length_ang": 2.298, "bond_order": 0.32, "charge": -0.73, "hydrogen_bonds_accepted": 0, "angle_from_the_leaving_atom": 85}, {"atoms": "Zr6–F9", "group": "F", "length_ang": 1.989, "bond_order": 0.69, "charge": -0.58, "hydrogen_bonds_accepted": 0, "angle_from_the_leaving_atom": 100}, {"atoms": "Zr6–F10", "group": "F", "length_ang": 2.007, "bond_order": 0.65, "charge": -0.59, "hydrogen_bonds_accepted": 0, "angle_from_the_leaving_atom": 106}]}, {"point": "saddle 2", "what": "Between the two ends of its descents, H15 moves from O1 to O11 and H27 moves from O11 to O5.", "unstable_mode_per_cm": "415i", "that_mode_mostly_changes": ["O5–H27", "O11–H27"], "free_energy_at_25_C_kJ_per_mol": {"ωB97M-V": -138.4, "PBE0-D3(BJ)": -106.8, "r²SCAN-D4": -129.1, "LC-ωPBE-D3(BJ)": -133.0, "ωB97M-V in C-PCM": -185.8}, "energy_without_thermal_terms_by_ωB97M-V_kJ_per_mol": -215.2, "centre": "Zr6", "centre's_charge": 1.81, "centre's_neighbours": [{"atoms": "Zr6–O5", "group": "O(Zr), which leaves", "length_ang": 1.989, "bond_order": 0.84, "charge": -0.84, "hydrogen_bonds_accepted": 1}, {"atoms": "Zr6–O7", "group": "OH", "length_ang": 2.045, "bond_order": 0.71, "charge": -0.84, "hydrogen_bonds_accepted": 1, "angle_from_the_leaving_atom": 97}, {"atoms": "Zr6–O8", "group": "OH₂", "length_ang": 2.338, "bond_order": 0.29, "charge": -0.7, "hydrogen_bonds_accepted": 0, "angle_from_the_leaving_atom": 171}, {"atoms": "Zr6–F9", "group": "F", "length_ang": 2.008, "bond_order": 0.64, "charge": -0.6, "hydrogen_bonds_accepted": 0, "angle_from_the_leaving_atom": 103}, {"atoms": "Zr6–F10", "group": "F", "length_ang": 1.991, "bond_order": 0.68, "charge": -0.58, "hydrogen_bonds_accepted": 0, "angle_from_the_leaving_atom": 99}, {"atoms": "Zr6–O14", "group": "OH₂", "length_ang": 2.295, "bond_order": 0.32, "charge": -0.74, "hydrogen_bonds_accepted": 0, "angle_from_the_leaving_atom": 88}], "other_changing_bonds": [{"atoms": "O1–H15", "length_ang": 1.493, "bond_order": 0.21}, {"atoms": "O5–H27", "length_ang": 1.356, "bond_order": 0.28}, {"atoms": "O11–H15", "length_ang": 1.048, "bond_order": 0.61}, {"atoms": "O11–H27", "length_ang": 1.11, "bond_order": 0.53}]}, {"point": "intermediate 2", "what": "an intermediate with the bond whole, and a new group other than water on the metal", "molecules": "Zr₂H₁₃O₉F₂⁺ + H₂O", "free_energy_at_25_C_kJ_per_mol": {"ωB97M-V": -183.1, "PBE0-D3(BJ)": -145.8, "r²SCAN-D4": -163.0, "LC-ωPBE-D3(BJ)": -176.3, "ωB97M-V in C-PCM": -225.0}, "energy_without_thermal_terms_by_ωB97M-V_kJ_per_mol": -265.4, "centre": "Zr6", "centre's_charge": 1.87, "centre's_neighbours": [{"atoms": "Zr6–O5", "group": "OH(Zr), which leaves", "length_ang": 2.134, "bond_order": 0.51, "charge": -0.81, "hydrogen_bonds_accepted": 0}, {"atoms": "Zr6–O7", "group": "OH₂", "length_ang": 2.26, "bond_order": 0.35, "charge": -0.72, "hydrogen_bonds_accepted": 0, "angle_from_the_leaving_atom": 80}, {"atoms": "Zr6–O8", "group": "OH₂", "length_ang": 2.266, "bond_order": 0.34, "charge": -0.73, "hydrogen_bonds_accepted": 0, "angle_from_the_leaving_atom": 88}, {"atoms": "Zr6–F9", "group": "F", "length_ang": 1.984, "bond_order": 0.7, "charge": -0.57, "hydrogen_bonds_accepted": 0, "angle_from_the_leaving_atom": 163}, {"atoms": "Zr6–F10", "group": "F", "length_ang": 1.978, "bond_order": 0.71, "charge": -0.56, "hydrogen_bonds_accepted": 0, "angle_from_the_leaving_atom": 91}, {"atoms": "Zr6–O13", "group": "OH", "length_ang": 2.012, "bond_order": 0.8, "charge": -0.81, "hydrogen_bonds_accepted": 1, "angle_from_the_leaving_atom": 93}]}, {"point": "saddle 3", "what": "Between the two ends of its descents, Zr6–O5 breaks.", "unstable_mode_per_cm": "108i", "that_mode_mostly_changes": ["O5–Zr6"], "free_energy_at_25_C_kJ_per_mol": {"ωB97M-V": -130.5, "PBE0-D3(BJ)": -93.5, "r²SCAN-D4": -115.8, "LC-ωPBE-D3(BJ)": -122.9, "ωB97M-V in C-PCM": -177.0}, "energy_without_thermal_terms_by_ωB97M-V_kJ_per_mol": -208.0, "centre": "Zr6", "centre's_charge": 1.86, "centre's_neighbours": [{"atoms": "Zr6–O5", "group": "OH(Zr), which leaves", "length_ang": 3.098, "bond_order": 0.07, "charge": -0.81, "hydrogen_bonds_accepted": 1}, {"atoms": "Zr6–O1", "group": "OH₂", "length_ang": 2.228, "bond_order": 0.39, "charge": -0.72, "hydrogen_bonds_accepted": 0, "angle_from_the_leaving_atom": 69}, {"atoms": "Zr6–O7", "group": "OH₂", "length_ang": 2.32, "bond_order": 0.31, "charge": -0.73, "hydrogen_bonds_accepted": 0, "angle_from_the_leaving_atom": 54}, {"atoms": "Zr6–O8", "group": "OH₂", "length_ang": 2.234, "bond_order": 0.38, "charge": -0.73, "hydrogen_bonds_accepted": 0, "angle_from_the_leaving_atom": 80}, {"atoms": "Zr6–F9", "group": "F", "length_ang": 1.984, "bond_order": 0.69, "charge": -0.57, "hydrogen_bonds_accepted": 0, "angle_from_the_leaving_atom": 132}, {"atoms": "Zr6–F10", "group": "F", "length_ang": 1.984, "bond_order": 0.71, "charge": -0.56, "hydrogen_bonds_accepted": 0, "angle_from_the_leaving_atom": 144}, {"atoms": "Zr6–O13", "group": "OH", "length_ang": 1.972, "bond_order": 0.93, "charge": -0.82, "hydrogen_bonds_accepted": 0, "angle_from_the_leaving_atom": 75}]}, {"point": "the products' complex", "molecules": "ZrH₈O₆ + ZrH₇O₄F₂⁺", "free_energy_at_25_C_kJ_per_mol": {"ωB97M-V": -164.7, "PBE0-D3(BJ)": -128.6, "r²SCAN-D4": -148.8, "LC-ωPBE-D3(BJ)": -159.3, "ωB97M-V in C-PCM": -221.5}, "energy_without_thermal_terms_by_ωB97M-V_kJ_per_mol": -235.6, "centre": "Zr6", "centre's_charge": 1.83, "centre's_neighbours": [{"atoms": "Zr6–O5", "group": "OH(Zr), which leaves", "length_ang": 4.249, "bond_order": 0, "charge": -0.82, "hydrogen_bonds_accepted": 1}, {"atoms": "Zr6–O7", "group": "OH₂", "length_ang": 2.24, "bond_order": 0.37, "charge": -0.72, "hydrogen_bonds_accepted": 0}, {"atoms": "Zr6–O8", "group": "OH₂", "length_ang": 2.214, "bond_order": 0.4, "charge": -0.72, "hydrogen_bonds_accepted": 0}, {"atoms": "Zr6–F9", "group": "F", "length_ang": 1.981, "bond_order": 0.69, "charge": -0.57, "hydrogen_bonds_accepted": 0}, {"atoms": "Zr6–F10", "group": "F", "length_ang": 1.981, "bond_order": 0.69, "charge": -0.57, "hydrogen_bonds_accepted": 0}, {"atoms": "Zr6–O11", "group": "OH", "length_ang": 1.957, "bond_order": 0.97, "charge": -0.81, "hydrogen_bonds_accepted": 0}, {"atoms": "Zr6–O14", "group": "OH₂", "length_ang": 2.221, "bond_order": 0.39, "charge": -0.73, "hydrogen_bonds_accepted": 0}]}], "barrier": {"at_25_C_kJ_per_mol": {"ωB97M-V": 52.6, "PBE0-D3(BJ)": 52.3, "r²SCAN-D4": 47.2, "LC-ωPBE-D3(BJ)": 53.3, "ωB97M-V in C-PCM": 48.0}, "range_over_the_methods_kJ_per_mol": 6.1, "that_range_as_percent_of_ωB97M-V's_barrier": 12, "by_ωB97M-V_it_runs": "from intermediate 2 to saddle 3", "its_parts_by_ωB97M-V_kJ_per_mol": {"energy_in_a_vacuum": 114.9, "the_continuum": -57.4, "zero_point_energy": -5.2, "thermal_enthalpy": -0.1, "minus_T_times_entropy": 0.5}, "the_same_rise_by_the_structures'_B3LYP-D4_kJ_per_mol": 56.6}, "rates": [{"celsius": 25, "barrier_by_ωB97M-V_kJ_per_mol": 52.6, "log10_of_the_rate_per_second_with_1_mol_per_L_of_etchant_with_its_parts_together": {"ωB97M-V": 3.6, "PBE0-D3(BJ)": 3.6, "r²SCAN-D4": 4.5, "LC-ωPBE-D3(BJ)": 3.5, "ωB97M-V in C-PCM": 4.4}}, {"celsius": 80, "barrier_by_ωB97M-V_kJ_per_mol": 52.7, "log10_of_the_rate_per_second_with_1_mol_per_L_of_etchant_with_its_parts_together": {"ωB97M-V": 5.1, "PBE0-D3(BJ)": 5.1, "r²SCAN-D4": 5.9, "LC-ωPBE-D3(BJ)": 5.0, "ωB97M-V in C-PCM": 5.8}}], "another_path": {"mechanism": "binding first: the metal takes a new group, beside its waters or in place of one, and the bond breaks afterwards", "points": ["the reactants' complex", "saddle 1", "intermediate 1", "saddle 2", "intermediate 2", {"point": "saddle 4", "what": "Between the two ends of its descents, H22 moves from O11 to O5 and H24 moves from O12 to O11.", "unstable_mode_per_cm": "564i", "that_mode_mostly_changes": ["O5–H22", "O11–H22"], "free_energy_at_25_C_kJ_per_mol": {"ωB97M-V": -130.4, "PBE0-D3(BJ)": -100.4, "r²SCAN-D4": -122.2, "LC-ωPBE-D3(BJ)": -127.5, "ωB97M-V in C-PCM": -163.4}, "energy_without_thermal_terms_by_ωB97M-V_kJ_per_mol": -205.4, "note": "By ωB97M-V, with the thermal terms, it lies under a neighbouring minimum, and so is no barrier from that side.", "centre": "Zr6", "centre's_charge": 1.84, "centre's_neighbours": [{"atoms": "Zr6–O5", "group": "OH(Zr), which leaves", "length_ang": 2.282, "bond_order": 0.33, "charge": -0.77, "hydrogen_bonds_accepted": 1}, {"atoms": "Zr6–O7", "group": "OH", "length_ang": 2.042, "bond_order": 0.71, "charge": -0.84, "hydrogen_bonds_accepted": 1, "angle_from_the_leaving_atom": 84}, {"atoms": "Zr6–O8", "group": "OH", "length_ang": 2.021, "bond_order": 0.77, "charge": -0.81, "hydrogen_bonds_accepted": 1, "angle_from_the_leaving_atom": 88}, {"atoms": "Zr6–F9", "group": "F", "length_ang": 2.001, "bond_order": 0.65, "charge": -0.59, "hydrogen_bonds_accepted": 0, "angle_from_the_leaving_atom": 82}, {"atoms": "Zr6–F10", "group": "F", "length_ang": 1.984, "bond_order": 0.71, "charge": -0.57, "hydrogen_bonds_accepted": 0, "angle_from_the_leaving_atom": 176}, {"atoms": "Zr6–O13", "group": "OH₂", "length_ang": 2.327, "bond_order": 0.3, "charge": -0.7, "hydrogen_bonds_accepted": 0, "angle_from_the_leaving_atom": 90}], "other_changing_bonds": [{"atoms": "O5–H22", "length_ang": 1.256, "bond_order": 0.37}, {"atoms": "O11–H22", "length_ang": 1.175, "bond_order": 0.45}, {"atoms": "O11–H24", "length_ang": 1.027, "bond_order": 0.65}, {"atoms": "O12–H24", "length_ang": 1.554, "bond_order": 0.18}]}, {"point": "intermediate 3", "what": "an intermediate with the bond whole, and a new group other than water on the metal", "molecules": "Zr₂H₁₃O₉F₂⁺ + H₂O", "free_energy_at_25_C_kJ_per_mol": {"ωB97M-V": -130.3, "PBE0-D3(BJ)": -94.3, "r²SCAN-D4": -113.2, "LC-ωPBE-D3(BJ)": -122.4, "ωB97M-V in C-PCM": -156.5}, "energy_without_thermal_terms_by_ωB97M-V_kJ_per_mol": -219.7, "centre": "Zr6", "centre's_charge": 1.81, "centre's_neighbours": [{"atoms": "Zr6–O5", "group": "OH₂(Zr), which leaves", "length_ang": 2.461, "bond_order": 0.2, "charge": -0.68, "hydrogen_bonds_accepted": 0}, {"atoms": "Zr6–O7", "group": "OH₂", "length_ang": 2.261, "bond_order": 0.35, "charge": -0.73, "hydrogen_bonds_accepted": 0, "angle_from_the_leaving_atom": 86}, {"atoms": "Zr6–O8", "group": "OH", "length_ang": 2.096, "bond_order": 0.59, "charge": -0.84, "hydrogen_bonds_accepted": 2, "angle_from_the_leaving_atom": 75}, {"atoms": "Zr6–F9", "group": "F", "length_ang": 1.989, "bond_order": 0.68, "charge": -0.58, "hydrogen_bonds_accepted": 0, "angle_from_the_leaving_atom": 84}, {"atoms": "Zr6–F10", "group": "F", "length_ang": 2.002, "bond_order": 0.65, "charge": -0.59, "hydrogen_bonds_accepted": 0, "angle_from_the_leaving_atom": 76}, {"atoms": "Zr6–O13", "group": "OH", "length_ang": 1.928, "bond_order": 1.06, "charge": -0.77, "hydrogen_bonds_accepted": 0, "angle_from_the_leaving_atom": 176}]}, {"point": "saddle 5", "what": "Between the two ends of its descents, Zr6–O5 breaks.", "unstable_mode_per_cm": "113i", "that_mode_mostly_changes": ["O5–Zr6"], "free_energy_at_25_C_kJ_per_mol": {"ωB97M-V": -124.7, "PBE0-D3(BJ)": -94.2, "r²SCAN-D4": -110.1, "LC-ωPBE-D3(BJ)": -118.5, "ωB97M-V in C-PCM": -151.5}, "energy_without_thermal_terms_by_ωB97M-V_kJ_per_mol": -206.1, "centre": "Zr6", "centre's_charge": 1.9, "centre's_neighbours": [{"atoms": "Zr6–O5", "group": "OH₂(Zr), which leaves", "length_ang": 3.098, "bond_order": 0.05, "charge": -0.69, "hydrogen_bonds_accepted": 0}, {"atoms": "Zr6–O7", "group": "OH₂", "length_ang": 2.248, "bond_order": 0.36, "charge": -0.73, "hydrogen_bonds_accepted": 0, "angle_from_the_leaving_atom": 78}, {"atoms": "Zr6–O8", "group": "OH", "length_ang": 2.044, "bond_order": 0.69, "charge": -0.81, "hydrogen_bonds_accepted": 2, "angle_from_the_leaving_atom": 71}, {"atoms": "Zr6–F9", "group": "F", "length_ang": 1.987, "bond_order": 0.69, "charge": -0.58, "hydrogen_bonds_accepted": 0, "angle_from_the_leaving_atom": 90}, {"atoms": "Zr6–F10", "group": "F", "length_ang": 2.0, "bond_order": 0.64, "charge": -0.58, "hydrogen_bonds_accepted": 1, "angle_from_the_leaving_atom": 59}, {"atoms": "Zr6–O13", "group": "OH", "length_ang": 1.95, "bond_order": 0.99, "charge": -0.8, "hydrogen_bonds_accepted": 0, "angle_from_the_leaving_atom": 170}]}, "the products' complex"], "barrier_at_25_C_kJ_per_mol": {"ωB97M-V": 58.5, "PBE0-D3(BJ)": 51.6, "r²SCAN-D4": 52.9, "LC-ωPBE-D3(BJ)": 57.8, "ωB97M-V in C-PCM": 73.5}}, "net_reaction": {"about": "That bond's reaction with the neutral reagent, between separate molecules in the continuum with no explicit water, each at 1 mol/L but for water, which is pure. Against eight measured equilibria, ωB97M-V's net reactions are 28 kJ/mol (109%) too favourable for the four in which HF replaces a borate's OH, and 6 (47%) off on average for the rest. Against the NBS tables (Wagman et al., J. Phys. Chem. Ref. Data 11, Suppl. 2, 1982), ωB97M-V in SMD hydrates a lone HF 14 kJ/mol (43%) too weakly, and a water 4 kJ/mol (16%) too strongly, which by itself makes the side with HF too high.", "smiles": "F + [OH][Zr]([OH])([OH])[O][Zr]([OH])([OH])[F] >> [OH][Zr]([OH])([F])[F] + [OH][Zr]([OH])([OH])[OH]", "free_energy_at_25_C_kJ_per_mol": {"ωB97M-V": -47.7, "PBE0-D3(BJ)": -43.3, "r²SCAN-D4": -46.4, "LC-ωPBE-D3(BJ)": -50.5, "CCSD(T)": -36.4, "ωB97M-V in C-PCM": -47.3}, "energy_without_thermal_terms_by_ωB97M-V_kJ_per_mol": -23.4}, "other_saddles_or_held_points": {"about": "These are the structures' own B3LYP-D4 energies, with no thermal terms, above the reactants' complex. None is on the paths above.", "list": [{"between": ["the reactants' complex", "intermediate 2"], "is_a_saddle": true, "energy_kJ_per_mol": 36.0, "changing_bonds_ang": ["Zr–F 3.02"]}]}, "starts_in_the_search": 10166, "series": ["M(OH)₂F–OM(OH)₃, in which what changes is the element M", "Zr(OH)₂F–OZr(OH)₃ with each etchant"], "structures_ang": {"the separate cluster": ["O -1.577 0.491 2.424", "Zr -0.079 -0.355 1.436", "O 1.293 -1.060 2.689", "O -0.789 -1.814 0.250", "O 0.765 0.871 0.144", "Zr 0.902 0.878 -1.814", "O 0.006 -0.820 -2.263", "O -0.091 2.435 -2.547", "F 2.786 0.893 -2.419", "H -2.021 1.339 2.286", "H 1.178 -1.273 3.626", "H -0.999 -2.724 0.506", "H -0.352 -1.340 -1.506", "H -1.022 2.478 -2.811"], "the reactants' complex": ["O -0.211 0.552 2.579", "Zr 1.251 0.844 0.924", "O 1.688 -1.100 1.117", "O 0.412 3.000 0.932", "O -0.461 0.663 -0.334", "Zr -1.930 -0.956 -0.495", "O -1.064 -0.897 -2.571", "O -3.014 -2.493 -1.022", "F -3.277 0.440 -0.921", "F 1.253 -0.068 -2.929", "O -2.046 -0.932 1.544", "O 2.717 1.733 1.863", "O -0.182 -2.381 -0.164", "O 2.179 1.079 -1.023", "H -0.603 1.350 2.968", "H 2.283 -1.562 1.724", "H -0.340 3.288 0.392", "H -1.229 -1.638 -3.173", "H -3.314 -3.266 -1.514", "H 3.142 2.584 2.030", "H -2.285 -1.711 2.068", "H 0.953 3.783 1.118", "H -0.984 -0.043 2.269", "H -0.105 -0.566 -2.732", "H -0.543 1.326 -1.037", "H 0.183 -2.800 -0.960", "H 0.596 -1.986 0.339", "H 1.791 0.576 -1.878", "H 3.139 1.180 -1.113"], "saddle 1": ["O 1.826 -3.372 -0.642", "Zr 0.493 -1.565 -1.174", "O 2.037 -0.584 0.238", "O -0.301 -2.156 0.863", "O -0.431 0.216 -0.962", "Zr -0.715 1.782 0.166", "O 1.644 -1.318 -2.753", "O 0.983 1.631 1.280", "F -1.725 3.194 -0.796", "F -1.275 -0.156 1.928", "O -0.943 -2.680 -1.995", "O 0.851 2.935 -1.122", "O -2.995 0.974 0.464", "O -1.508 2.973 2.062", "H 2.720 -3.417 -1.018", "H 1.728 0.249 0.706", "H -0.727 -1.350 1.349", "H -1.770 -2.998 -1.608", "H 1.622 2.338 1.458", "H -2.752 0.265 1.108", "H -2.466 3.111 2.142", "H 2.488 -1.133 0.897", "H 1.902 -3.651 0.285", "H 0.565 3.223 -2.005", "H 1.714 2.503 -1.240", "H -3.346 0.524 -0.321", "H -0.936 -2.887 0.904", "H 2.523 -1.322 -3.150", "H -1.207 2.669 2.934"], "intermediate 1": ["O -3.317 -0.428 1.360", "Zr -1.402 -0.034 1.112", "O -1.239 -0.098 3.440", "O 1.810 -0.210 -0.937", "O -1.115 -0.052 -0.843", "Zr 0.263 0.529 -2.124", "O 2.068 1.544 -3.191", "O 0.350 2.448 -0.864", "F 0.243 -1.007 -3.387", "F -0.687 1.703 -3.445", "O 1.145 -2.828 -0.318", "O 0.845 -0.106 1.476", "O -1.257 2.001 1.173", "O -0.947 -2.279 1.213", "H 1.437 -1.935 -0.628", "H -0.382 -0.189 3.888", "H 2.755 -0.043 -1.060", "H -0.181 -2.563 0.624", "H -0.259 2.424 -0.061", "H 1.947 2.344 -3.728", "H -3.931 -0.925 1.915", "H -1.682 -2.886 1.037", "H 0.233 3.309 -1.294", "H 2.929 1.634 -2.752", "H -1.870 -0.641 3.941", "H -1.234 2.561 1.963", "H 0.934 -3.322 -1.125", "H 1.341 -0.132 0.592", "H 1.206 -0.819 2.024"], "saddle 2": ["O -1.385 -2.343 1.466", "Zr -0.416 -0.516 1.658", "O -0.542 -0.328 3.619", "O 0.238 1.670 1.623", "O -0.710 -0.245 -0.415", "Zr 0.336 0.608 -1.875", "O 0.915 2.257 -0.813", "O 1.875 1.512 -3.386", "F 0.495 -0.868 -3.227", "F -1.169 1.451 -2.868", "O -2.152 -2.159 -0.892", "O 1.511 -1.115 1.409", "O -2.518 0.528 1.665", "O 2.204 -0.400 -1.006", "H -1.953 -2.465 0.090", "H -2.767 0.997 0.852", "H 0.889 1.952 2.284", "H -0.879 0.113 4.408", "H 2.312 0.961 -4.055", "H 1.684 2.831 -0.933", "H -1.896 -2.743 2.185", "H 2.586 -1.144 -1.497", "H 2.523 2.180 -3.111", "H 2.190 -1.092 2.099", "H -1.731 -2.794 -1.496", "H -2.727 1.129 2.398", "H -1.517 -1.249 -0.840", "H 0.562 1.994 0.720", "H 2.042 -0.724 -0.061"], "intermediate 2": ["O -2.311 -2.409 1.474", "Zr -1.001 -1.153 0.736", "O 0.406 -1.186 2.190", "O -2.173 -0.970 -1.242", "O 0.600 -0.350 -0.519", "Zr 0.712 1.420 -1.706", "O 2.410 1.801 -0.265", "O -0.465 2.469 -0.079", "F 1.165 3.238 -2.360", "F 1.892 0.520 -3.015", "O 2.259 0.764 2.127", "O -0.242 -3.057 -0.355", "O -1.087 1.081 -2.540", "O -1.835 0.655 1.153", "H -2.680 -3.300 1.508", "H 0.327 -1.680 3.019", "H -2.195 -1.758 -1.808", "H 2.801 2.685 -0.184", "H -1.046 1.828 0.455", "H 1.456 -0.763 -0.320", "H 1.601 0.017 2.177", "H 2.373 1.398 0.664", "H 3.100 0.393 2.433", "H 0.634 -3.057 -0.774", "H -0.348 -3.922 0.071", "H -1.773 1.743 -2.715", "H -1.830 -0.218 -1.811", "H 0.040 2.993 0.563", "H -2.789 0.819 1.121"], "saddle 3": ["O -1.963 -0.544 -1.697", "Zr -0.304 -0.142 1.589", "O -1.088 0.842 3.130", "O -1.963 -1.053 0.817", "O -0.256 1.294 0.134", "Zr -0.305 0.412 -2.835", "O 1.424 1.530 -1.766", "O 0.802 -1.306 -1.931", "F 1.108 0.366 -4.227", "F -1.461 -0.280 -4.292", "O 1.685 0.674 2.517", "O -0.076 -1.827 3.185", "O -1.075 2.228 -2.828", "O 1.056 -1.332 0.613", "H -2.494 -1.212 -2.158", "H -0.882 1.003 4.060", "H -2.841 -1.018 1.224", "H -1.994 -0.763 -0.698", "H 1.673 -1.490 -2.317", "H -0.856 2.053 0.147", "H 2.486 0.671 1.968", "H 2.249 1.028 -1.673", "H 1.669 1.532 2.971", "H -0.138 -1.621 4.132", "H 0.610 -2.507 3.092", "H -0.839 3.023 -2.330", "H 1.000 1.569 -0.857", "H 0.923 -1.351 -0.911", "H 1.849 -1.778 0.940"], "the products' complex": ["O 2.377 -0.065 -2.804", "Zr 0.923 -0.358 -1.467", "O 1.353 -2.566 -2.040", "O 1.999 -0.436 0.257", "O 0.277 1.552 -1.119", "Zr -0.993 1.031 2.902", "O 0.649 -0.421 2.440", "O -1.922 -0.013 1.185", "F -1.417 -0.348 4.260", "F 0.124 2.149 4.097", "O -2.658 2.055 2.994", "O -0.717 -1.298 -0.642", "O -0.436 -0.331 -3.361", "O 0.033 2.216 1.328", "H 2.727 -0.550 -3.563", "H 1.865 -2.783 -2.835", "H 2.933 -0.196 0.346", "H 1.209 -0.422 1.586", "H 0.688 -3.264 -1.934", "H -0.243 2.084 -1.738", "H -3.579 2.155 2.722", "H 0.585 -1.338 2.747", "H 0.109 1.963 0.335", "H -1.149 -2.123 -0.903", "H -1.445 -0.556 0.449", "H -0.070 -0.447 -4.252", "H -1.306 -0.760 -3.356", "H -2.740 0.343 0.807", "H 0.822 2.730 1.558"], "saddle 4": ["O -3.135 -0.950 -0.569", "Zr -1.946 -0.193 0.802", "O -0.312 0.883 1.925", "O -1.999 1.835 -0.200", "O -0.162 -0.489 -0.768", "Zr 1.608 0.888 -1.191", "O 2.002 0.611 0.793", "O 0.341 2.459 -1.081", "F 1.305 0.223 -3.054", "F 3.161 2.017 -1.688", "O 0.583 -2.637 0.055", "O -1.226 -1.918 1.669", "O 3.013 -0.963 -1.321", "O -3.259 0.344 2.174", "H -3.240 -1.092 -1.518", "H 0.629 0.796 1.556", "H -1.112 2.150 -0.580", "H 2.475 -0.131 1.197", "H -2.668 1.957 -0.892", "H -0.618 -0.658 -1.610", "H 1.489 -2.584 0.405", "H 0.312 -1.603 -0.434", "H -0.448 1.822 2.124", "H -0.063 -2.542 0.847", "H -1.077 -1.963 2.625", "H 3.714 -1.112 -0.667", "H 3.360 -1.263 -2.177", "H 0.459 3.342 -1.460", "H -3.186 0.772 3.038"], "intermediate 3": ["O 1.746 -1.832 0.674", "Zr -0.043 -2.037 -0.278", "O -1.105 -2.937 1.089", "O -2.000 -1.499 -1.359", "O -0.647 0.054 0.935", "Zr 0.808 2.020 1.210", "O 2.514 0.626 0.697", "O 0.337 1.974 -0.832", "F -0.872 2.914 1.788", "F 0.986 1.055 2.954", "O -2.242 1.131 -0.910", "O 0.354 -3.494 -1.546", "O 2.003 3.529 1.318", "O 0.616 -0.442 -1.697", "H 1.918 -2.246 1.533", "H -1.871 -2.958 1.674", "H -2.791 -1.988 -1.081", "H 2.969 0.801 -0.142", "H 0.730 2.653 -1.402", "H -0.958 -0.221 1.816", "H -1.416 1.654 -1.066", "H 2.271 -0.362 0.692", "H -1.446 0.413 0.458", "H -2.972 1.760 -0.814", "H -0.149 -4.294 -1.756", "H 2.647 4.238 1.425", "H -2.238 -0.536 -1.334", "H 0.532 0.538 -1.426", "H 0.319 -0.515 -2.618"], "saddle 5": ["O 1.588 -1.803 0.723", "Zr -0.189 -2.109 -0.240", "O -1.114 -3.370 0.935", "O -2.154 -1.424 -1.134", "O -0.803 -0.306 1.098", "Zr 0.959 2.242 1.151", "O 2.456 0.631 0.681", "O 0.182 1.999 -0.724", "F -0.583 3.315 1.796", "F 0.771 1.081 2.768", "O -2.448 1.189 -1.069", "O 0.303 -3.365 -1.699", "O 2.328 3.629 1.118", "O 0.485 -0.446 -1.622", "H 1.752 -2.190 1.596", "H -1.780 -3.543 1.611", "H -2.960 -1.834 -0.780", "H 2.994 0.742 -0.118", "H 0.394 2.671 -1.393", "H -0.412 -0.193 1.986", "H -1.536 1.551 -0.944", "H 2.147 -0.341 0.698", "H -1.728 -0.018 1.153", "H -2.781 1.601 -1.880", "H 0.882 -3.237 -2.463", "H 2.965 3.929 1.784", "H -2.316 -0.428 -1.157", "H 0.394 0.511 -1.324", "H 0.203 -0.483 -2.548"]}, "run_times": ["search by a learned potential (OrbMol-v2) plus a model of solvation (29 atoms): 1,016 s on 32 vCPUs (AMD EPYC).", "convergence of saddles, with the descents to their ends, by B3LYP-D4 in C-PCM water, in PySCF, 11 runs (29 atoms): 647 to 2,199 s each on 16 vCPUs (AMD EPYC, Intel Xeon).", "relaxation of the lowest candidates by B3LYP-D4 in C-PCM water, in PySCF, 8 runs (29 atoms): 397 to 980 s each on 16 vCPUs (AMD EPYC, Intel Xeon).", "search by a learned potential (OrbMol-v2) plus a model of solvation, 5 runs (14 to 29 atoms): 132 to 1,935 s each on 16 vCPUs (AMD EPYC, Intel Xeon).", "vibrations by B3LYP-D4 in C-PCM water, in PySCF, 13 runs (29 atoms): 888 to 1,486 s each on 32 vCPUs (AMD EPYC, Intel Xeon).", "def2-TZVPD single points in PySCF, in four functionals in SMD water, and in ωB97M-V also in C-PCM and a vacuum, 17 runs (29 atoms): 834 to 1,515 s each on 8 vCPUs (AMD EPYC, Intel Xeon).", "relaxation of the lowest candidates by B3LYP-D4 in C-PCM water, in PySCF (14 atoms): 318 s on 8 vCPUs (AMD EPYC).", "vibrations by B3LYP-D4 in C-PCM water, in PySCF (14 atoms): 201 s on 16 vCPUs (AMD EPYC).", "relaxation of the lowest candidates by B3LYP-D4 in C-PCM water, in PySCF, 8 runs (2 to 15 atoms): 12 to 284 s each on 4 vCPUs (AMD EPYC, Intel Xeon).", "vibrations by B3LYP-D4 in C-PCM water, in PySCF, 4 runs (2 to 15 atoms): 7 to 311 s each on 4 vCPUs (AMD EPYC).", "search by a learned potential (OrbMol-v2) plus a model of solvation, 3 runs (2 to 9 atoms): 11 to 228 s each on 4 vCPUs (AMD EPYC).", "def2-TZVPD single points in PySCF, in four functionals in SMD water, and in ωB97M-V also in C-PCM and a vacuum, 5 runs (2 to 15 atoms): 11 to 494 s each on 4 vCPUs (AMD EPYC)."]}